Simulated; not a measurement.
{"formula": "TeSe", "space_group": "P1", "property": "point defect", "of": {"defect": "F on Se's site", "site": ["Se", "1a", 0.504, 0.23, 0.6816]}, "method": {"name": "HSE06 supercell at one k-point, with the atoms held where r²SCAN+rVV10 left them after a search in PBEsol, and corrected for its size", "program": "VASP 6.6.1, with our DFT code for the band gap and the permittivities, our DFT code for the step to the valence-band top, and pydefect 0.10.1 for the correction", "known_error": "Twenty donors' levels were 0.13 eV from measured ones on average, but the eight deeper than 0.1 eV were 0.3 off and the worst 1.2. Any check of this hybrid's levels against measurement, here or in the notes, used r²SCAN's step from the supercell's highest filled level to the valence-band top. None was repeated with the hybrid's own step, which is used here. That step is calculated in our DFT code, and is taken to be the same in VASP."}, "notes": ["Charges from +1 to −1 were calculated, in a supercell of 48 atoms whose images lie 11.5 Å apart. There, at one mean-value k-point, away from Γ, VASP relaxed 13 defect structures with PBEsol, and then, with r²SCAN+rVV10, the best at each charge that the defect held. A relaxation stops, often at its first step in the second functional, once it is predicted to gain under 4 meV more in the first or 8 meV in the second, and that gain is counted. One that runs out of steps may have up to 50 meV left. The size correction (after Kumagai and Oba) uses a static permittivity of 19 to 31 by axis. Of three sites it is on the one that is lowest at a charge of +1, by 0.24 and 0.24 eV in PBEsol. Its other charges were started only there, and on another site its levels may differ.", "Only the nearest neighbours are listed, so longer bonds may be left out.", "The remaining notes are on the crystal's structure and ground state.", "Without spin–orbit coupling, a narrow gap in r²SCAN+rVV10 of a compound of Sb, Te, Hg or Tl can be too wide as well as too narrow.", "With spin–orbit coupling a gap in r²SCAN+rVV10 is usually too narrow, so it needn't be nearer the real one than the gap without."], "caution": "Some of these results are doubtful; see the notes after them.", "structure": {"cell": {"a": 4.314, "b": 4.361, "c": 10.986, "alpha": 89.07, "beta": 89.46, "gamma": 61.12}, "sites": [["Te", "1a", 0, 0, 0], ["Te", "1a", 0.0043, 0.9924, 0.5149], ["Te", "1a", 0.7362, 0.7229, 0.336], ["Se", "1a", 0.5047, 0.2229, 0.1666], ["Se", "1a", 0.504, 0.23, 0.6816], ["Se", "1a", 0.7339, 0.7725, 0.8357]], "relaxed_in": "r²SCAN+rVV10", "starting_structure": "a calculated one from the Materials Project"}, "values": {"host_band_gap_eV": 1.02, "stable_charges": [1, 0, -1], "transition_levels": [{"charges": "+1/0", "above_valence_band_eV": 0.52, "below_conduction_band_eV": 0.5}, {"charges": "0/-1", "above_valence_band_eV": 0.57, "below_conduction_band_eV": 0.45}]}, "ground_state": {"method": "r²SCAN+rVV10", "program": "our DFT code", "energy_above_hull_meV_per_atom": 2, "magnetic_order": "none"}, "notes_on_the_results": {"notes": ["VASP then ran HSE06 on three of the defect's structures and on the perfect cell, with the atoms held. Those are the states that were stable in r²SCAN or might become so, and the hybrid hasn't tested any other charge. The valence-band top is the perfect cell's highest level, moved by HSE06's own step from its k-point to the true top, and the gap of 1.0 eV is HSE06's by our DFT code. These values leave out spin–orbit coupling, which narrows the ground state's gap by 0.14 eV. The step from the perfect cell's highest filled level to the valence-band top is 0.41 eV, by two HSE06 runs in our DFT code on r²SCAN+rVV10's structures: the perfect supercell at its one k-point, and the crystal's own cell on a k-mesh. Having only one k-point shifts that level, usually downwards through the exact exchange, and counting the step from it cancels that error.", "As the Fermi level rises through the gap, the defect's charge goes from +1 to 0, then −1. (+1/0) lies 0.52 eV above the valence-band top and 0.50 eV below the conduction-band bottom. (0/−1) lies 0.57 eV above the valence-band top and 0.45 eV below the conduction-band bottom.", "Counting from the valence-band top, the study from r²SCAN+rVV10's energies, in the same gap, has (+1/0) at 0.45 eV; (0/−1) at 0.53 eV.", "At a charge of +1, it has 1 Te at 2.00 Å, where Se had 1 Se at 2.42 Å and 1 Te at 2.63 Å (of which 1 Se is now 3.33 Å away), and lies 0.8 Å off the site, and one Se atom has moved 0.8 Å away from the defect's site. At a charge of 0, with one unpaired electron and 50% of the atoms' spin on one Se, it has 1 Te at 2.00 Å, where Se had 1 Se at 2.42 Å and 1 Te at 2.63 Å (of which 1 Se is now 3.14 Å away), and lies 0.9 Å off the site. At a charge of −1, it has 1 Te at 1.99 Å, where Se had 1 Se at 2.42 Å and 1 Te at 2.63 Å (of which 1 Se is now 3.11 Å away), and lies 1.0 Å off the site.", "The charge 0 is stable by only 0.02 eV, which is within this method's error, so it may not be stable at all."]}, "run_times": {"this_property": ["Our DFT code, r²SCAN single point, 2 runs (6 atoms): 10 s (50 k-points) and 26 s (252 k-points) on 4 vCPUs (Intel Xeon).", "Our DFT code, r²SCAN single point with band energies, 5 runs (6 atoms): from 14 s (140 k-points, bands at 15 k-points) to 56 s (140 k-points, bands at 370 k-points) on 4 vCPUs, summing to 2.3 min.", "Our DFT code, r²SCAN single point with band energies (6 atoms, 140 k-points, bands at 15 k-points): 5 s on 16 vCPUs (AMD EPYC).", "Our DFT code, HSE06 single point with band energies (6 atoms, 96 k-points, bands at 7 k-points): 4.0 min on 16 vCPUs (AMD EPYC).", "Our DFT code, r²SCAN DFPT Γ-point phonons, permittivity and Born charges with their ground state (6 atoms, 252 k-points, further k-points of its own for the field's response): 3.2 min on 16 vCPUs (AMD EPYC).", "pydefect, finite-size charge corrections, 14 runs: 2 to 3 s each on 4 vCPUs (AMD EPYC), summing to 39 s.", "Our DFT code, HSE06 single point of the perfect supercell for the step to the valence-band top (48 atoms, 1 k-point): 35 s on 16 vCPUs (Intel Xeon).", "Our DFT code, HSE06 single point with band edges for the step to the valence-band top (6 atoms, 147 k-points): 61 s on 16 vCPUs (Intel Xeon).", "Its runs, timed or not, include those on the perfect crystal, and the semilocal search for the defect's structures."]}}